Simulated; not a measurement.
{"property": "adsorption energy", "adsorbate": "CF3COOH", "adsorbate_name": "trifluoroacetic acid", "adsorbate_formula": "C2HF3O2", "surface": "bare monoclinic WO₃(001)", "series": ["Adsorption of the carboxylic acids, RCOOH, on bare monoclinic WO₃(001), changing the group R", "Adsorption of CF3COOH on bare oxides, changing the oxide"], "definition": "The energy of the slab with one adsorbate, less those of the relaxed clean slab and the free adsorbate, so that a negative one means binding. It has no zero-point, thermal or spin–orbit term.", "method": "Plane-wave PAW DFT, with a dipole correction and Gaussian smearing of 0.01 eV, extrapolated to none. r²SCAN+rVV10 relaxed the slabs at a cutoff of 570 eV with a shifted 2×2 mesh. rev-vdW-DF2, RPBE-D3, HSE06-D3 and ωB97M-V are self-consistent single points on those structures, at 510 eV (570 for ωB97M-V). D3 is the dftd3 library's, with zero damping for RPBE and Becke–Johnson damping for HSE06. The free adsorbate is in a box, at Γ. The DFT code's cutoffs are the middle of a smooth edge, and its single points have its search for lower electronic states. The slab's runs have no spin, and that with the adsorbate was tested for a magnetic state.", "slab": "The slab was cut from the bulk crystal, with 4 layers of octahedra, of which the lowest 2 are held. Half of the outer W keep their upright O. Its back is bare and relaxed. Its cell has 96 O and 32 W, and one adsorbate on one side, which is 0.92 per nm².", "search": "The learned potential PET-MAD with D3 and another learned potential proposed poses from 240 starts and 48 further moves. DFT took a few steps in 10 trials, and went on to relax 4. The search was for the whole molecule, and didn't look for its reactions, whose products may lie much lower. Starts were put in contact, so a barrier may lie between the gas and a structure here.", "known_errors": "Against 25 measured energies of small molecules on bare MgO, TiO₂ and ZnO, r²SCAN+rVV10 passed our check. It missed them by 0.12 eV on average (20% of their mean), always binding too strongly, and changes between like cases by 0.08 eV (23%). The other methods' errors in the energies were 9% in rev-vdW-DF2, 17% in RPBE-D3, 24% in HSE06-D3 and 19% in ωB97M-V. None of those adsorbates had F, so this case counts as unchecked. In 76 adsorptions of molecules on silicon and, less often, its oxide and nitride, mostly weak ones, the mean differences from our values corrected to CCSD(T) were 8% (0.05 eV) for r²SCAN+rVV10, 10% for rev-vdW-DF2, 12% for ωB97M-V, 15% for RPBE-D3 and 17% for HSE06-D3. In 70 random cases, two searches that were at least as thorough as this one differed by over 0.05 eV in five (by up to 1.2 eV, or about 50%), and in a sixth only one of them found a minimum with the molecule whole. So a lower structure is missed in a few per cent or more. In 25 cases, 1.3 to 2 times the area moved the energy by 0.02 eV on average (1%), and 0.19 at most. In 27 cases on nine crystalline faces, a slab half as thick again moved it by 0.01 eV on average (1%) and 0.08 at most, but on rutile TiO₂(110) the thickness moved it by up to 0.3 eV (12%).", "notes": ["The crystal's relaxed lattice is up to 2.5% from the measured one (Acta Cryst. B 25, 1420), and the slab's W planes lie 3 to 4% further apart than in that relaxed crystal."], "adsorption_energy_eV": {"r²SCAN+rVV10": -1.3, "rev-vdW-DF2": -1.05, "RPBE-D3": -0.67, "HSE06-D3": -1.02, "ωB97M-V": -1.21}, "agreement": "The 5 functionals agree on the sign. They span 0.63 eV, or 48% of r²SCAN+rVV10's value.", "log10_of_the_desorption_rate_per_s": {"about": "Only an estimate, which takes the binding energy for the barrier. Its prefactor of 1e16 per second is assumed, and could be off by two or three powers of ten. Each 0.1 eV of error in the energy is about another, and r²SCAN+rVV10 mostly binds too strongly, so the true rate is probably higher, and may lie outside the range. A reaction may come first.", "150 °C": {"r²SCAN+rVV10": 1, "range_over_the_functionals": [1, 8]}, "300 °C": {"r²SCAN+rVV10": 5, "range_over_the_functionals": [5, 10]}}, "in_r²SCAN+rVV10": {"geometry": {"about": "A bond here is a distance within 0.4 Å of the sum of two covalent radii, or 0.3 Å with H.", "binding": "1 of its O is bonded to 1 W of the surface. It donates 1 hydrogen bond.", "bonds_to_the_surface": {"adsorbate O (which had bonds to 1 C) to surface W (which had bonds to 5 O)": {"ang": [2.25], "bond_index_ICOBI": [0.24]}}, "hydrogen_bonds_ang": [{"adsorbate O–H···O": 1.62}], "height_of_its_lowest_O_over_the_outermost_O_ang": -0.13, "its_most_changed_bonds_free_and_adsorbed_ang": {"C–O": [[1.335, 1.289], [1.194, 1.219]], "O–H": [[0.969, 1.007]], "C–F": [[1.326, 1.342], [1.34, 1.325], [1.34, 1.33]]}, "largest_move_in_the_slab_but_for_H_ang": {"O": 0.17}, "shortest_distance_to_its_periodic_images_ang": 6.96}, "parts_of_the_energy_eV": {"straining_the_slab": 0.28, "straining_the_adsorbate": 0.12, "joining_the_two_in_those_shapes": -1.7}, "rVV10's_term_within_the_whole_eV": -0.35, "bader_charges_e": {"net_on_the_adsorbate's_atoms": 0.02, "at_its_closest_bonds_before_and_after": {"adsorbate O (which had bonds to 1 C)": [-1.18, -1.26], "surface W (which had bonds to 5 O)": [3.13, 3.19]}}, "dipole_of_the_free_adsorbate_debye": 2.21, "shift_of_the_vacuum_level_on_adsorption_eV": -0.26, "structure": {"about": "In Å, from the slab's nearest atom, with z along the outward normal.", "cell_ang": [[10.416, 0.0, 0.0], [-0.042, 10.416, 0.0], [0.0, 0.0, 37.0]], "adsorbate": ["O 1.96 -0.58 1.65", "C 2.72 -1.40 1.01", "O 2.51 -1.85 -0.11", "C 3.91 -1.92 1.84", "F 4.90 -2.30 1.03", "F 4.37 -1.00 2.68", "F 3.50 -2.98 2.54", "H 1.16 -0.34 1.08"], "nearest_atoms_of_the_slab": ["O 0.00 0.00 0.00", "W 2.53 -2.28 -2.32", "O 1.00 -3.31 -1.78", "O 3.91 -1.05 -2.25", "O 1.29 -0.75 -2.28", "O 3.62 -3.69 -1.82", "O 4.64 0.36 0.00", "O 5.04 -5.18 0.03", "W -0.06 0.35 -1.68", "O 6.28 -3.36 -1.62", "O 6.49 -0.78 -1.73", "O 1.03 1.87 -1.68", "W 5.15 -4.86 -1.63", "W 4.98 0.46 -1.65"]}}, "orbital_levels_from_the_vacuum_eV": {"about": "A thin slab's edges differ from a thick crystal's, and may be those of either face. An empty level within 1.2 eV of the vacuum is left out.", "r²SCAN+rVV10": {"clean_slab_over_the_whole_zone": {"highest_filled": -8.24, "lowest_empty": -6.9}, "free_adsorbate": {"highest_filled": -7.88, "lowest_empty": -2.14}, "clean_slab_on_the_mesh": {"highest_filled": -8.37, "lowest_empty": -6.31}, "with_the_adsorbate_on_the_mesh": {"highest_filled": -8.12, "lowest_empty": -6.06, "shares_of_those_on_the_adsorbate": [0.0, 0.0]}}, "HSE06": {"clean_slab_over_the_whole_zone": {"highest_filled": -8.99, "lowest_empty": -6.78}, "free_adsorbate": {"highest_filled": -8.9, "lowest_empty": -1.68}, "clean_slab_on_the_mesh": {"highest_filled": -9.12, "lowest_empty": -6.17}, "with_the_adsorbate_on_the_mesh": {"highest_filled": -8.88, "lowest_empty": -5.92, "shares_of_those_on_the_adsorbate": [0.0, 0.0]}}}, "runs_below": "They are those on the slab with its adsorbate, and any that ran out of memory. The references' had like inputs, and are left out with their warnings. The first steps were stopped after six on purpose, which the DFT code can call a failure.", "run_times": ["relaxations with a learned potential, and not DFT (136 atoms): 67 s on one shared H100.", "search for poses with the learned potential PET-MAD-S 1.6.0 and D3 (136 atoms): 1,961 s on 16 vCPUs (AMD EPYC).", "r²SCAN+rVV10 first steps from several poses in the DFT code, 3 runs (136 atoms): 431 to 1,453 s each on 8 vCPUs (AMD EPYC, Intel Xeon).", "r²SCAN+rVV10 relaxation, 4 runs (136 atoms): 260 to 766 s each on 8 vCPUs (AMD EPYC, Intel Xeon).", "r²SCAN+rVV10 single point, 2 runs (136 atoms): 390 to 661 s each on 16 vCPUs (AMD EPYC).", "rev-vdW-DF2 and RPBE single points (136 atoms): 250 s on 8 vCPUs (Intel Xeon).", "HSE06 single point (136 atoms): 1,736 s on 16 vCPUs (Intel Xeon).", "run in the DFT code that needed more memory: 7,666 s on 16 vCPUs (Intel Xeon).", "ωB97M-V single point (136 atoms): 2,804 s on 32 vCPUs (Intel Xeon)."]}